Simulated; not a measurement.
{"formula": "RbSr2Cr2F11", "space_group": "I4/mmm", "property": "altermagnetism and spin splitting", "method": {"name": "r²SCAN+U (U = 1 eV on Cr)", "program": "dft", "known_error": "Its classing of a given order agreed with a second analysis for all 137 antiferromagnets in our tests, so it is as sure as the calculated order and structure."}, "notes": ["These values belong to the calculated collinear order, which may well not be the real one, and another order would have others.", "The remaining notes are on the crystal's structure and ground state.", "In our tests on five chlorides and bromides, the gap in r²SCAN with a U was up to 1.5 eV too narrow. We have tested no fluoride, whose gap may be several eV too narrow.", "r²SCAN+U can choose the wrong magnetic order, or give one to a crystal that really has none."], "values": {"is_altermagnet": false, "largest_spin_moment_within_a_sphere_μB": 2.37}, "structure": {"cell": {"a": 5.726, "c": 14.971}, "sites": [["Rb", "2a", 0, 0, 0], ["Sr", "4d", 0, 0.5, 0.25], ["Cr", "4e", 0, 0, 0.3727], ["F", "2b", 0, 0, 0.5], ["F", "4e", 0, 0, 0.2472], ["F", "16m", 0.2343, 0.2343, 0.3624]], "relaxed_in": "r²SCAN+U (U = 1 eV on Cr)", "starting_structure": "a calculated one, made by putting other elements into a structure from the Materials Project or the Crystallography Open Database and relaxing it with the learned potential PET-OMat"}, "ground_state": {"method": "r²SCAN+U", "program": "dft", "energy_above_hull_meV_per_atom": 4, "magnetic_order": "antiferromagnetic"}, "notes_on_the_results": {"notes": ["In the calculated order, spins are opposed in all of the Cr–Cr pairs at 3.81 Å and in all at 5.47 Å. The real crystal's pattern can be another.", "It isn't an altermagnet, since an inversion takes one spin's atoms to the other's, which makes the two spins' bands the same at every k-point. None of the orders that were searched is one."]}}